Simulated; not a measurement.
{"formula": "Sr2Zr7O16", "space_group": "R-3", "property": "spin–orbit splittings at the band edges", "method": {"name": "r²SCAN with spin–orbit coupling", "program": "dft", "known_error": "In our tests on 11 semiconductors with no atom heavier than tellurium, r²SCAN's split-off energies were typically 5% under the measured ones (in Carrier and Wei, arXiv:cond-mat/0403409), while its gaps are usually too narrow, and its spin splittings have had only one test against measurement (Sakano et al., arXiv:1205.3005)."}, "notes": ["The bands, and so the gap, were made self-consistent with spin–orbit coupling, with no atom moved.", "The crystal has an inversion, which with time reversal keeps every level twofold, so no band's spins are split.", "Coordinates of k are in the reciprocal axes of the conventional cell.", "The remaining notes are on the crystal's structure and ground state.", "The gap in r²SCAN is typically 20 to 30% too narrow, by our tests."], "values": {"r²SCAN_gap_without_the_coupling_eV": 4.58, "r²SCAN_gap_with_the_coupling_eV": 4.58, "valence_top_at": "zone-boundary point k = (0, 0, 1.5)", "conduction_bottom_at": "near k = (0.56, −0.39, 1.14)", "valence_spin_splitting_meV": 0, "valence_spin_splitting_coefficient_α_eV_Å": 0, "conduction_spin_splitting_meV": 0, "conduction_spin_splitting_coefficient_α_eV_Å": 0}, "structure": {"cell": {"a": 6.417, "c": 26.834}, "sites": [["Sr", "6c", 0, 0, 0.3335], ["Zr", "3a", 0, 0, 0], ["Zr", "18f", 0.0016, 0.3715, 0.885], ["O", "6c", 0, 0, 0.2368], ["O", "6c", 0, 0, 0.4283], ["O", "18f", 0.0056, 0.2802, 0.9577], ["O", "18f", 0.0134, 0.2898, 0.1367]], "relaxed_in": "r²SCAN", "starting_structure": "a calculated one from the Materials Project"}, "ground_state": {"method": "r²SCAN", "program": "dft", "energy_above_hull_meV_per_atom": 0, "magnetic_order": "none"}, "notes_on_the_results": {"notes": ["Without the coupling, neither edge is a threefold level that lies clear of the other bands, so no split-off energy is given."]}, "run_times": {"this_property": ["r²SCAN+SOC single point with band energies (25 atoms, 32 k-points, with a search for the band edges): 5.0 min on 16 vCPUs (AMD EPYC)."]}}